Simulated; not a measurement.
{"formula": "TlPb2Cl5", "space_group": "P2_1/c", "property": "electronic permittivity and Born charges", "method": {"name": "HSE06 perturbation theory, with the ions held, on the structure from r²SCAN+rVV10", "program": "dft", "known_error": "In our tests of HSE06 on 19 crystals without moments, the electronic permittivity was typically 2% from the measured one, and at worst 35% too low."}, "notes": ["The indices and the reflectance, at normal incidence, hold well below the gap and above the vibrations, and the polarisability is by Clausius and Mossotti's relation. A single permittivity is a mean over directions, and the single index and the reflectance follow from the mean electronic permittivity. The principal indices are listed lowest first, and the birefringence is their spread.", "Tensors have x along a and y in the plane of a and b, and a Born tensor is that of the atom at its site's listed position, with a row for each direction of the field. An element's sites are numbered in the structure's order.", "The structure's stability wasn't tested in HSE06.", "The values leave out spin–orbit coupling.", "The remaining notes are on the crystal's structure and ground state.", "Without spin–orbit coupling, the gap in r²SCAN+rVV10 of a halide of Tl or Pb is typically about 10% too narrow.", "With spin–orbit coupling a gap in r²SCAN+rVV10 is usually too narrow, so it needn't be nearer the real one than the gap without."], "caution": "Some of these results are doubtful; see the notes after them.", "values": {"electronic_permittivity": 4.45, "refractive_index": 2.11, "principal_refractive_indices": [2.098, 2.103, 2.128], "birefringence": 0.03, "reflectance_below_the_gap": 0.127, "electronic_polarisability_Å3_per_formula_unit": 27.7, "electronic_permittivity_tensor": [[4.53, 0, 0.01], [0, 4.4, 0], [0.01, 0, 4.43]], "born_charges_e": [{"site": "Tl", "mean": 1.98, "tensor": [[2.22, -0.09, 0], [-0.08, 1.88, 0.21], [0.05, 0.3, 1.85]]}, {"site": "Pb1", "mean": 3.53, "tensor": [[3.85, 0.11, 0.02], [0.05, 3.36, -0.16], [0.02, -0.03, 3.38]]}, {"site": "Pb2", "mean": 3.58, "tensor": [[3.37, -0.23, 0.02], [-0.35, 3.54, -0.17], [-0.01, -0.09, 3.83]]}, {"site": "Cl1", "mean": -1.78, "tensor": [[-2.16, 0.37, -0.01], [0.24, -1.7, 0.35], [0.02, 0.38, -1.47]]}, {"site": "Cl2", "mean": -1.88, "tensor": [[-1.92, 0.05, 0.28], [0, -1.8, -0.1], [0.34, -0.27, -1.92]]}, {"site": "Cl3", "mean": -1.76, "tensor": [[-1.65, 0.1, -0.44], [0.03, -1.85, -0.2], [-0.55, -0.16, -1.79]]}, {"site": "Cl4", "mean": -1.84, "tensor": [[-1.99, 0.21, 0.07], [0.24, -1.4, -0.03], [0.08, 0.18, -2.14]]}, {"site": "Cl5", "mean": -1.83, "tensor": [[-1.72, -0.28, 0.07], [-0.18, -2.03, 0.38], [0.05, 0.47, -1.75]]}]}, "structure": {"cell": {"a": 8.915, "b": 7.851, "c": 12.4, "beta": 90.19}, "sites": [["Tl", "4e", 0.0109, 0.0526, 0.1666], ["Pb", "4e", 0.2464, 0.569, 0.0069], ["Pb", "4e", 0.495, 0.5167, 0.3244], ["Cl", "4e", 0.0422, 0.1777, 0.4167], ["Cl", "4e", 0.2692, 0.6868, 0.7766], ["Cl", "4e", 0.2763, 0.1556, 0.6886], ["Cl", "4e", 0.2787, 0.5389, 0.5011], ["Cl", "4e", 0.4572, 0.167, 0.4041]], "relaxed_in": "r²SCAN+rVV10", "starting_structure": "a calculated one from the Materials Project"}, "ground_state": {"method": "r²SCAN+rVV10", "program": "dft", "energy_above_hull_meV_per_atom": 0, "magnetic_order": "none"}, "notes_on_the_results": {"notes": ["Those differ slightly, which adds to the error of any difference between the runs, and can by itself fail a check.", "The field's k-mesh was a little too coarse. So HSE06's response is corrected by two thirds of the change that r²SCAN shows from that mesh to a converged one, since HSE06's electronic permittivity changed by about that share in our tests. Uncorrected, the mean electronic permittivity is 4.36.", "The remaining notes are on the crystal's structure and ground state.", "The ground state's band edges weren't searched for again with spin–orbit coupling, so its gap with that may be too wide."]}, "run_times": {"this_property": ["HSE06 single point (32 atoms, 4 k-points): 46 s on 16 vCPUs (Intel Xeon).", "HSE06 DFPT permittivity and Born charges with their ground state (32 atoms, 4 k-points): 16 min on 32 vCPUs (Intel Xeon).", "r²SCAN DFPT permittivity and Born charges with their ground state (32 atoms, 4 k-points): 2.7 min on 16 vCPUs (Intel Xeon).", "r²SCAN DFPT permittivity and Born charges with their ground state (32 atoms, 18 k-points, further k-points of its own for the field's response): 40 s on 16 vCPUs (AMD EPYC).", "Together these used 9.9 vCPU-hours."]}}